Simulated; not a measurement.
{"formula": "CoSO4·H2O", "space_group": "C2/c", "property": "infrared spectrum", "method": {"name": "r²SCAN+U (U = 2.3 eV on Co), from the harmonic vibrations at Γ and the Born charges, with those charges from Berry phases, and with the electronic permittivity in HSE06", "program": "dft", "known_error": "In our tests of r²SCAN on 200 measured infrared and Raman lines of 41 crystals, half of the frequencies were within 1.6% and nine in ten within 7%, soft ones worst, but no intensity was compared with a measurement; none of those tests was on a magnet."}, "notes": ["In our tests HSE06's electronic permittivity was 5% below the measured one in MnO, and 7 to 25% below PBEsol+U's in four oxides.", "By symmetry, the optical modes are 11Ag + 13Bg, seen in Raman spectra alone; and 13Au + 14Bu, seen in infrared spectra alone.", "Only a few kinds of bond are examined in naming a mode's motion, so it may also stretch others.", "The lines are at their harmonic, transverse frequencies. Stability away from Γ wasn't calculated. Intensities are areas, averaged over directions and for a mole of the formula as it's written. A relative one has the largest as 100, and is null where symmetry forbids the line. Brackets give the direction of the field that is absorbed. Only the main shares of the kinetic energy are given.", "Harmonic stretches of bonds to H lie several per cent above the real ones.", "The remaining notes are on the crystal's structure and ground state.", "In our tests on oxides, the gap in r²SCAN with a U missed measured ones by 0.5 eV on average, and was about as often too wide as too narrow.", "r²SCAN+U can choose the wrong magnetic order, or give one to a crystal that really has none."], "values": {"infrared_active_lines": 27, "strongest_line_cm-1": 3358, "its_intensity_km_per_mol": 2369, "total_intensity_km_per_mol": 7806, "highest_polar_longitudinal_frequency_cm-1": 3432, "lines": [{"frequency_cm-1": 59, "symmetry": "Bg", "relative_intensity": null, "raman_active": true, "kinetic_energy": "O 90%", "motion": "turns SO₄ groups"}, {"frequency_cm-1": 108, "symmetry": "Au (∥ b)", "relative_intensity": 0, "raman_active": false, "kinetic_energy": "O 66%, Co 31%"}, {"frequency_cm-1": 109, "symmetry": "Bu (⊥ b)", "relative_intensity": 0, "raman_active": false, "kinetic_energy": "O 77%, Co 20%", "motion": "turns SO₄ groups"}, {"frequency_cm-1": 117, "symmetry": "Bg", "relative_intensity": null, "raman_active": true, "kinetic_energy": "O 79%, S 19%", "motion": "shifts SO₄ groups"}, {"frequency_cm-1": 131, "symmetry": "Ag", "relative_intensity": null, "raman_active": true, "kinetic_energy": "O 78%, S 22%", "motion": "shifts SO₄ groups"}, {"frequency_cm-1": 164, "symmetry": "Bu (⊥ b)", "relative_intensity": 5, "raman_active": false, "kinetic_energy": "Co 49%, O 42%"}, {"frequency_cm-1": 173, "symmetry": "Bu (⊥ b)", "relative_intensity": 0, "raman_active": false, "kinetic_energy": "Co 63%, O 36%"}, {"frequency_cm-1": 183, "symmetry": "Au (∥ b)", "relative_intensity": 0, "raman_active": false, "kinetic_energy": "Co 74%, O 22%"}, {"frequency_cm-1": 186, "symmetry": "Bg", "relative_intensity": null, "raman_active": true, "kinetic_energy": "O 70%, S 17%"}, {"frequency_cm-1": 217, "symmetry": "Bu (⊥ b)", "relative_intensity": 4, "raman_active": false, "kinetic_energy": "O 54%, H 22%, Co 21%", "motion": "shifts H₂O groups"}, {"frequency_cm-1": 223, "symmetry": "Au (∥ b)", "relative_intensity": 5, "raman_active": false, "kinetic_energy": "Co 73%, O 26%"}, {"frequency_cm-1": 225, "symmetry": "Bg", "relative_intensity": null, "raman_active": true, "kinetic_energy": "O 97%", "motion": "turns SO₄ groups"}, {"frequency_cm-1": 233, "symmetry": "Ag", "relative_intensity": null, "raman_active": true, "kinetic_energy": "O 90%", "motion": "turns SO₄ groups"}, {"frequency_cm-1": 240, "symmetry": "Bg", "relative_intensity": null, "raman_active": true, "kinetic_energy": "O 74%"}, {"frequency_cm-1": 281, "symmetry": "Bu (⊥ b)", "relative_intensity": 11, "raman_active": false, "kinetic_energy": "O 55%, Co 30%"}, {"frequency_cm-1": 285, "symmetry": "Ag", "relative_intensity": null, "raman_active": true, "kinetic_energy": "O 89%", "motion": "shifts H₂O groups"}, {"frequency_cm-1": 287, "symmetry": "Au (∥ b)", "relative_intensity": 2, "raman_active": false, "kinetic_energy": "Co 50%, O 42%", "motion": "stretches Co–O"}, {"frequency_cm-1": 299, "symmetry": "Bu (⊥ b)", "relative_intensity": 3, "raman_active": false, "kinetic_energy": "O 66%, Co 29%", "motion": "stretches Co–O"}, {"frequency_cm-1": 337, "symmetry": "Au (∥ b)", "relative_intensity": 0, "raman_active": false, "kinetic_energy": "O 63%, Co 30%", "motion": "shifts H₂O groups"}, {"frequency_cm-1": 340, "symmetry": "Bg", "relative_intensity": null, "raman_active": true, "kinetic_energy": "O 88%", "motion": "shifts H₂O groups"}, {"frequency_cm-1": 345, "symmetry": "Bu (⊥ b)", "relative_intensity": 2, "raman_active": false, "kinetic_energy": "O 79%", "motion": "shifts H₂O groups"}, {"frequency_cm-1": 414, "symmetry": "Ag", "relative_intensity": null, "raman_active": true, "kinetic_energy": "O 99%", "motion": "bends SO₄ groups"}, {"frequency_cm-1": 424, "symmetry": "Au (∥ b)", "relative_intensity": 0, "raman_active": false, "kinetic_energy": "O 98%", "motion": "bends SO₄ groups"}, {"frequency_cm-1": 504, "symmetry": "Ag", "relative_intensity": null, "raman_active": true, "kinetic_energy": "O 99%", "motion": "bends SO₄ groups"}, {"frequency_cm-1": 531, "symmetry": "Au (∥ b)", "relative_intensity": 0, "raman_active": false, "kinetic_energy": "O 96%", "motion": "bends SO₄ groups"}, {"frequency_cm-1": 569, "symmetry": "Bg", "relative_intensity": null, "raman_active": true, "kinetic_energy": "H 50%, O 39%", "motion": "turns H₂O groups"}, {"frequency_cm-1": 578, "symmetry": "Bu (⊥ b)", "relative_intensity": 19, "raman_active": false, "kinetic_energy": "O 49%, H 32%, S 19%", "motion": "bends SO₄ groups"}, {"frequency_cm-1": 601, "symmetry": "Bu (⊥ b)", "relative_intensity": 7, "raman_active": false, "kinetic_energy": "O 63%, S 21%", "motion": "bends SO₄ groups"}, {"frequency_cm-1": 609, "symmetry": "Bg", "relative_intensity": null, "raman_active": true, "kinetic_energy": "O 76%, S 24%", "motion": "bends SO₄ groups"}, {"frequency_cm-1": 614, "symmetry": "Ag", "relative_intensity": null, "raman_active": true, "kinetic_energy": "O 77%, S 23%", "motion": "bends SO₄ groups"}, {"frequency_cm-1": 617, "symmetry": "Au (∥ b)", "relative_intensity": 3, "raman_active": false, "kinetic_energy": "O 76%, S 22%", "motion": "bends SO₄ groups"}, {"frequency_cm-1": 677, "symmetry": "Bg", "relative_intensity": null, "raman_active": true, "kinetic_energy": "O 61%, H 28%", "motion": "bends SO₄ groups"}, {"frequency_cm-1": 681, "symmetry": "Bu (⊥ b)", "relative_intensity": 2, "raman_active": false, "kinetic_energy": "O 54%, H 34%", "motion": "bends SO₄ groups"}, {"frequency_cm-1": 876, "symmetry": "Bu (⊥ b)", "relative_intensity": 37, "raman_active": false, "kinetic_energy": "H 78%, O 19%", "motion": "turns H₂O groups"}, {"frequency_cm-1": 925, "symmetry": "Au (∥ b)", "relative_intensity": 0, "raman_active": false, "kinetic_energy": "H 98%", "motion": "turns H₂O groups"}, {"frequency_cm-1": 931, "symmetry": "Bg", "relative_intensity": null, "raman_active": true, "kinetic_energy": "H 88%", "motion": "turns H₂O groups"}, {"frequency_cm-1": 958, "symmetry": "Ag", "relative_intensity": null, "raman_active": true, "kinetic_energy": "H 97%", "motion": "turns H₂O groups"}, {"frequency_cm-1": 993, "symmetry": "Au (∥ b)", "relative_intensity": 6, "raman_active": false, "kinetic_energy": "O 94%", "motion": "stretches S–O"}, {"frequency_cm-1": 994, "symmetry": "Ag", "relative_intensity": null, "raman_active": true, "kinetic_energy": "O 91%", "motion": "stretches S–O"}, {"frequency_cm-1": 1052, "symmetry": "Bg", "relative_intensity": null, "raman_active": true, "kinetic_energy": "O 54%, S 44%", "motion": "stretches S–O antisymmetrically"}, {"frequency_cm-1": 1070, "symmetry": "Bu (⊥ b)", "relative_intensity": 19, "raman_active": false, "kinetic_energy": "O 49%, S 40%", "motion": "stretches S–O antisymmetrically"}, {"frequency_cm-1": 1075, "symmetry": "Ag", "relative_intensity": null, "raman_active": true, "kinetic_energy": "O 63%, S 35%", "motion": "stretches S–O antisymmetrically"}, {"frequency_cm-1": 1105, "symmetry": "Au (∥ b)", "relative_intensity": 36, "raman_active": false, "kinetic_energy": "O 60%, S 39%", "motion": "stretches S–O antisymmetrically"}, {"frequency_cm-1": 1148, "symmetry": "Bu (⊥ b)", "relative_intensity": 43, "raman_active": false, "kinetic_energy": "O 55%, S 43%", "motion": "stretches S–O antisymmetrically"}, {"frequency_cm-1": 1185, "symmetry": "Bg", "relative_intensity": null, "raman_active": true, "kinetic_energy": "O 55%, S 43%", "motion": "stretches S–O antisymmetrically"}, {"frequency_cm-1": 1559, "symmetry": "Ag", "relative_intensity": null, "raman_active": true, "kinetic_energy": "H 94%", "motion": "bends H₂O groups"}, {"frequency_cm-1": 1576, "symmetry": "Au (∥ b)", "relative_intensity": 3, "raman_active": false, "kinetic_energy": "H 93%", "motion": "bends H₂O groups"}, {"frequency_cm-1": 3337, "symmetry": "Ag", "relative_intensity": null, "raman_active": true, "kinetic_energy": "H 96%", "motion": "stretches O–H symmetrically"}, {"frequency_cm-1": 3352, "symmetry": "Au (∥ b)", "relative_intensity": 20, "raman_active": false, "kinetic_energy": "H 96%", "motion": "stretches O–H symmetrically"}, {"frequency_cm-1": 3358, "symmetry": "Bu (⊥ b)", "relative_intensity": 100, "raman_active": false, "kinetic_energy": "H 92%", "motion": "stretches O–H antisymmetrically"}, {"frequency_cm-1": 3362, "symmetry": "Bg", "relative_intensity": null, "raman_active": true, "kinetic_energy": "H 92%", "motion": "stretches O–H antisymmetrically"}]}, "structure": {"cell": {"a": 6.897, "b": 7.704, "c": 7.446, "beta": 116.34}, "sites": [["Co", "4c", 0.25, 0.25, 0], ["H", "8f", 0.0856, 0.0388, 0.7045], ["S", "4e", 0, 0.408, 0.25], ["O", "4e", 0, 0.8866, 0.25], ["O", "8f", 0.0172, 0.2987, 0.0959], ["O", "8f", 0.1962, 0.4798, 0.8428]], "relaxed_in": "r²SCAN+U (U = 2.3 eV on Co)", "starting_structure": "a measured one from the Crystallography Open Database"}, "ground_state": {"method": "r²SCAN+U", "program": "dft", "energy_above_hull_meV_per_atom": 0, "magnetic_order": "antiferromagnetic"}, "notes_on_the_results": {"notes": ["The Born charges, as means over directions and each element's atoms, are 2.36 for Co, 0.67 for H, 3.79 for S and −1.50 for O. A line's dipole needn't follow from the mean Born charges, since their principal values run from 1.89 to 2.72 for Co, from 0.36 to 1.27 for H and from −2.68 to −0.85 for O."]}, "run_times": {"this_property": ["r²SCAN+U finite-difference Γ-point phonons with their ground state (36 atoms, 36 k-points, spin-polarised): 12 min on 16 vCPUs (AMD EPYC).", "r²SCAN+U single point with Berry-phase polarisation, 28 runs (36 atoms, 36 k-points, spin-polarised): 11 to 40 s each on 16 vCPUs (AMD EPYC), summing to 14 min.", "HSE06 single point (36 atoms, 8 k-points, spin-polarised): 7.5 min on 16 vCPUs (AMD EPYC).", "HSE06 DFPT permittivity and Born charges with their ground state (36 atoms, 8 k-points, further k-points of its own for the field's response, spin-polarised): 4.8 min on 32 vCPUs (AMD EPYC).", "Together these used 12 vCPU-hours."]}}